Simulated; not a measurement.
{"material": "amorphous Ga₆₅Zn₃₅ oxide", "family": "amorphous oxide semiconductors", "design": {"base": "Zn", "second": "Ga", "second_percent": 65, "third": null, "third_percent": 0, "fourth": null, "fourth_percent": 0}, "nominal_atomic_percent": {"Ga": 27.96, "O": 56.99, "Zn": 15.05}, "method": "The learned potential PET-MAD-S 1.6 cooled 6 melts of about 100 atoms (starting temperature 2700 to 3100 K) at 60 to 68 K/ps, with its pressure corrected to DFT's, to 45% of their starting temperature, and then to 300 K in a few ps. r²SCAN+rVV10 then relaxed each glass's atoms and volume at 0 K. Springs kept the hot anions from pairing. So fast a quench leaves more disorder than a real glass has, and the composition may really crystallise or unmix. VASP then calculated the cells in r²SCAN+rVV10 at one k-point, without spin. A cell counts as relaxed if no force is over 0.15 eV/Å. A learned potential proposes how the ions follow a strain or a field, and directions in which it slides are pinned. That can leave one cell's modulus a fifth too high. The moduli are Voigt's averages, an upper bound. Neighbours are counted within 1.32 times the cation's usual distance to its three nearest anions, and their means are over the cations. The mean bond length averages each kind of bond's median. The formation energy is from the elements' crystals and molecules, whose runs had their own cutoff and k-meshes, with no correction. The electrons' responses are plain r²SCAN's. ε∞ is from our DFT code, by perturbation theory on a 3×3×3 mesh, with the cells as VASP had relaxed them. The ions' part of κ is VASP's, with Born charges from a finite field at one k-point. The spectrum is VASP's, of independent electrons on a 3×3×3 mesh, with the empty bands raised by HSE06's shift. Tauc's line is fitted where α is 30,000 to 200,000 per cm, and no gap is given where it ends well below the cells' lowest transitions. The index is at 633 nm, from our DFT code's ε∞, with that spectrum's dispersion.", "check_against_measurements": {"summary": "Against measurements on dense films and bulk glasses of oxides and oxynitrides, this method's mean error, and its root-mean-square error in a change, were: density 1% low and 5% (45 cases); Young's modulus 18% low and 21% (29 cases); index 1% high and 3% (34 cases); dielectric constant κ 3% low and 37% (76 cases); Tauc gap 13% low and 23% (31 cases, and 1 with no value). Over amorphous materials of all sorts, they were 1% high and 2% for 50 bond lengths, and 1% high and 13% for 53 coordination numbers. No formation energy or thermal conductivity was compared. Those cases had ε∞ from VASP's finite field at one k-point, so the index and κ with our DFT code's ε∞ haven't been compared with measurements.", "properties": {"density": {"bar": "met", "least_change_taken_as_resolved": "12%"}, "Young's modulus": {"bar": "missed, with an error in a change of 21% (23% among films), against a bar of 11% and 64% for predicting no change", "least_change_taken_as_resolved": "26%"}, "refractive index": {"bar": "missed, with an error in a change of 4.1% among films, against a bar of 3.5% and 19% for predicting no change", "least_change_taken_as_resolved": "7%"}, "dielectric constant κ": {"bar": "missed, with an error in a change of 37% (45% among films), against a bar of 15% and 90% for predicting no change", "least_change_taken_as_resolved": "57%"}, "mean bond length": {"bar": "missed, with an error in a change of 2.7% among films, against a bar of 2% and 22% for predicting no change", "least_change_taken_as_resolved": "4%"}, "mean coordination number": {"bar": "missed, with an error in a change of 13% (15% among films), against a bar of 10% and 69% for predicting no change", "least_change_taken_as_resolved": "17%"}}}, "density_g_per_cm3": {"mean": 5.271, "standard_error": 0.065, "cells": 6}, "youngs_modulus_gpa": {"mean": 101.008, "standard_error": 3.342, "cells": 6}, "refractive_index": {"mean": 1.965, "standard_error": 0.009, "cells": 4}, "static_dielectric_constant": {"mean": 12.459, "standard_error": 0.375, "cells": 4}, "mean_coordination": {"mean": 4.322, "standard_error": 0.04, "cells": 6}, "mean_bond_length_angstrom": {"mean": 1.909, "standard_error": 0.003, "cells": 6}, "formation_energy_ev_per_atom": {"mean": -1.868, "standard_error": 0.004, "cells": 6}, "reuss_lower_bound_on_youngs_modulus_gpa": 87.274, "neighbours": {"Ga": {"O": {"number": 4.411, "median_distance_angstrom": 1.878}}, "O": {"Ga": {"number": 2.167, "median_distance_angstrom": 1.878}, "Zn": {"number": 1.094, "median_distance_angstrom": 1.972}}, "Zn": {"O": {"number": 4.156, "median_distance_angstrom": 1.972}}}, "notes_on_the_results": {"remarks": ["HSE06's highest filled and lowest empty levels at Γ, which may be a defect's, lie 3.26, 3.00, 2.78, 3.18 eV apart in the cells. It puts the six levels on each side of the gap 1.29 eV further apart, on average, than r²SCAN does.", "No Tauc gap is given, since the fitted line ends below the cells' lowest transitions.", "The cells' own indices are 1.943, 1.975, 1.956, 1.984, and those cells' mean density is 5.326 g/cm³."]}, "run_times": ["melt and quench on the learned potential PET-MAD-S 1.6, 6 runs (100 atoms): 1,724 to 3,545 s each on 16 vCPUs (AMD EPYC, Intel Xeon).", "r²SCAN response to a field in our DFT code, 4 runs (100 atoms): 26 to 32 s each on one H100."]}